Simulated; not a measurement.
{"formula": "Cu2SnCl6", "space_group": "R-3", "property": "refractive index and optical absorption", "method": {"name": "r²SCAN+rVV10 by independent particles, moved to HSE06's gap, without excitons, local fields, phonons or spin–orbit coupling", "program": "dft", "known_error": "In our tests on 54 crystals with direct gaps over 1.2 eV, it missed the refractive index measured below the gap by 3% on average, while Abbe numbers were about a quarter too high, and absorption near the edge was often only half the measured."}, "notes": ["The onsets share the error of HSE06's gap. In our tests on 80 compounds of Cu or Ag, HSE06 missed the measured gap by 0.35 eV on average, and was usually too narrow.", "The remaining notes are on the crystal's structure and ground state.", "r²SCAN+rVV10 puts Cu's and Ag's filled d levels too high, so such a compound's gap is typically 1 to 2 eV too narrow, and can close."], "caution": "Some of these results are doubtful; see the notes after them.", "structure": {"cell": {"a": 6.309, "c": 17.555}, "sites": [["Cu", "6c", 0, 0, 0.2583], ["Sn", "3a", 0, 0, 0], ["Cl", "18f", -0.0159, 0.3127, 0.9182]], "relaxed_in": "r²SCAN+rVV10", "starting_structure": "a calculated one, made by putting other elements into a structure from the Materials Project or the Crystallography Open Database and relaxing it with the learned potential PET-OMat"}, "values": {"refractive_index_at_long_wavelengths": 2.12, "electronic_permittivity": 4.48, "refractive_index_at_589_nm": 2.48, "refractive_index_at_589_nm_by_polarisation": {"across c": 2.66, "along c": 2.05}, "birefringence_at_long_wavelengths": 0.265, "birefringence_at_589_nm": 0.613, "abbe_number": null, "onset_of_direct_absorption_at_1_per_μm_eV": 2.17, "onset_above_band_gap_eV": 0.11, "onset_of_direct_absorption_at_10_per_μm_eV": 2.45, "direct_absorption_at_589_nm_per_μm": 0.1, "efficiency_of_an_ideal_solar_cell_0.5_μm_thick_by_direct_absorption_percent": 18.1}, "ground_state": {"method": "r²SCAN+rVV10", "program": "dft", "energy_above_hull_meV_per_atom": 0, "magnetic_order": "none"}, "notes_on_the_results": {"notes": ["Every transition is moved up by 1.17 eV, which makes the least direct gap 2.06 eV, as in HSE06. That is also its band gap.", "The transition across r²SCAN+rVV10's least direct gap, at Γ, is forbidden or nearly so: its Kane energy 2|p|²/m is under 0.01 eV. The first transition at that point whose mean Kane energy is 1 eV or more lies 0.11 eV higher.", "Some polarisation reaches 1 per μm at 2.16 eV, and at 2.47 eV all of them do, a spread of 0.31 eV. By axis, it is first reached at 2.16 eV across c and 2.47 eV along c.", "Up to 9 eV, the mean ε₂, smoothed by 0.1 eV, has peaks of 5.2 at 2.9 eV, 3.8 at 3.3 eV, 2.9 at 7.3 eV and 3.9 at 8.0 eV.", "Light of 589 nm lies above the direct gap, so the index there is the real part of a complex one, which we haven't tested and which can change fast with the wavelength. The mean index rises by 0.1881 from 656 to 486 nm, for an Abbe number of 7.9, which doesn't count, since the crystal absorbs at or near those wavelengths.", "Sunlight (AM1.5G) offers 13.3 mA/cm² above the band gap of 2.06 eV, of which a film 500 nm thick on a mirror, with no reflection at its front, absorbs 11.2. With only the radiative loss of a perfect absorber with that gap, a film's efficiency would be 18.1%. That is as uncertain as the absorption near the edge.", "The shift exceeds the gap that it corrects, so the strength of the absorption near the edge is uncertain. Local fields would lower the index and the absorption most for light polarised perpendicular to its layers. In our tests on four layered semiconductors, that index less the one within the layers was 0.2 to 0.6 too high, so a large birefringence may be half the real one, and a small one many times too small or of the wrong sign.", "Spin–orbit coupling, which is left out, narrows the least direct gap by 0.06 eV, and may move the onsets by as much."]}, "run_times": {"this_property": ["HSE06 single point with band energies (9 atoms, 98 k-points, bands at 2 k-points): 25 s on 16 vCPUs (AMD EPYC).", "r²SCAN+rVV10 single point with independent-particle optics (9 atoms, 196 k-points, 86 bands, k·p interpolation between the k-points): 69 s on 4 vCPUs (Intel Xeon).", "r²SCAN+rVV10 single point with independent-particle optics (9 atoms, 196 k-points, 1 k-point for the optics, 14 empty bands): 29 s on 4 vCPUs (AMD EPYC).", "Together these used 13 vCPU-minutes."]}}